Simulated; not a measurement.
{"formula": "MnPtSbO6", "space_group": "C2/c", "property": "refractive index and optical absorption", "method": {"name": "r²SCAN+U by independent particles, moved to HSE06's gap, without excitons, local fields, phonons or spin–orbit coupling", "program": "dft", "known_error": "We have no test on magnets, and in our tests on 54 other crystals with direct gaps over 1.2 eV, it missed the refractive index measured below the gap by 3% on average."}, "notes": ["HSE06 can hold up moments and open a false gap in a compound that is really a metal, as many with one d electron or a mixed valence are.", "The onsets share the error of HSE06's gap. In our tests on 44 magnetic insulators of 3d metals, HSE06 missed the measured gap, mostly an edge of absorption, by 0.7 eV on average, and was usually too wide.", "Coordinates of k are in the reciprocal axes of the conventional cell.", "The remaining notes are on the crystal's structure and ground state.", "In our tests on oxides, the gap in r²SCAN with a U missed measured ones by 0.5 eV on average, and was about as often too wide as too narrow.", "r²SCAN+U can choose the wrong magnetic order, or give one to a crystal that really has none.", "With a U, an order of the d orbitals can distort a crystal far more than it really does."], "caution": "Some of these results are doubtful; see the notes after them.", "structure": {"cell": {"a": 5.242, "b": 8.72, "c": 8.745, "beta": 93.46}, "sites": [["Mn", "4a", 0, 0, 0], ["Pt", "4e", 0, 0.3287, 0.25], ["Sb", "4e", 0, 0.6634, 0.25], ["O", "8f", 0.1462, 0.4972, 0.1301], ["O", "8f", 0.1621, 0.1733, 0.6288], ["O", "8f", 0.1649, 0.1652, 0.1247]], "relaxed_in": "r²SCAN+U (U = 1.7 eV on Mn)", "starting_structure": "a calculated one from the Alexandria database"}, "values": {"refractive_index_at_long_wavelengths": 2.61, "electronic_permittivity": 6.79, "refractive_index_at_589_nm": 3.06, "refractive_index_at_589_nm_by_polarisation": {"along a": 2.58, "along b": 2.99, "perpendicular to the ab plane": 3.56}, "birefringence_at_long_wavelengths": 0.255, "birefringence_at_589_nm": 0.973, "abbe_number": null, "onset_of_direct_absorption_at_1_per_μm_eV": 1.59, "onset_above_band_gap_eV": 0.13, "onset_of_direct_absorption_at_10_per_μm_eV": 1.91, "direct_absorption_at_589_nm_per_μm": 13, "efficiency_of_an_ideal_solar_cell_0.5_μm_thick_by_direct_absorption_percent": 27.2}, "ground_state": {"method": "r²SCAN+U", "program": "dft", "energy_above_hull_meV_per_atom": 86, "magnetic_order": "ferromagnetic"}, "notes_on_the_results": {"notes": ["Every transition is moved up by 1.37 eV, which makes the least direct gap 1.58 eV, as in HSE06. The band gap in HSE06 is 1.46 eV, and without phonons nothing is absorbed between the two.", "The transition across r²SCAN+U's least direct gap, at a point near k = (0, 1, 0.12), is weak: its Kane energy 2|p|²/m is 0.03 eV, as a mean over polarisations. The first transition at that point whose mean Kane energy is 1 eV or more lies 2.86 eV higher.", "Some polarisation reaches 1 per μm at 1.58 eV, and at 1.76 eV all of them do, a spread of 0.17 eV. The first polarisation lies at 26° from a and the last at 11° from c, 79° apart.", "Up to 9 eV, the mean ε₂, smoothed by 0.1 eV, has peaks of 6.5 at 2.3 eV, 4.8 at 5.3 eV and 7.2 at 7.4 eV.", "Light of 589 nm lies above the direct gap, so the index there is the real part of a complex one, which we haven't tested and which can change fast with the wavelength. The mean index doesn't rise from 656 nm to 486, where it is 3.21 and 2.23, so it has no Abbe number.", "Sunlight (AM1.5G) offers 30.4 mA/cm² above the band gap of 1.46 eV, of which a film 500 nm thick on a mirror, with no reflection at its front, absorbs 25.5 by direct transitions. With only the radiative loss of a perfect absorber with that gap, a film's efficiency would be 27.2%. That is as uncertain as the absorption near the edge.", "The shift exceeds the gap that it corrects, so the strength of the absorption near the edge is uncertain. Where that absorption is strong, the index is uncertain too, even at long wavelengths. In a magnet one shift for all transitions is crude, and those within an ion's own shell, which colour many such crystals, are missing. If p, d or f levels of Pt and Sb form a band edge, spin–orbit coupling mixes them, which can brighten a weak or forbidden transition, though not one that parity forbids, and can shrink the spread between polarisations.", "The remaining notes are on the crystal's structure and ground state.", "The crystal's relaxation began in space group P-31c with 18 atoms in the primitive cell, and didn't keep that symmetry.", "Another structure of this formula, one built by analogy with a form of PtCrSbO₆, in space group Pc, lies 69 meV per atom below the crystal."]}, "run_times": {"this_property": ["HSE06 single point with band energies (18 atoms, 45 k-points, bands at 11 k-points, spin-polarised): 57 s on 16 vCPUs (AMD EPYC).", "r²SCAN+U single point with independent-particle optics (18 atoms, 500 k-points, 155 bands, k·p interpolation between the k-points, spin-polarised): 2.4 min on 16 vCPUs (AMD EPYC).", "r²SCAN+U single point with independent-particle optics (18 atoms, 500 k-points, 1 k-point for the optics, 41 empty bands, spin-polarised): 75 s on 16 vCPUs (AMD EPYC).", "Together these used 73 vCPU-minutes."]}}